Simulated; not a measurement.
{"formula": "LiHgI3", "space_group": "Cmc2_1", "property": "effective masses", "method": {"name": "r²SCAN+rVV10 without spin–orbit coupling or phonons, as the bare bands' conductivity masses, averaged over each edge's carriers at 300 K", "program": "The DFT code and BoltzTraP2 26.3.1", "known_error": "In our tests against HSE06 with spin–orbit coupling, r²SCAN's mean masses were 8% off for the electrons of 12 semiconductors and 13% off for the holes of nine, which were mostly too light."}, "notes": ["The layers lie in the ac plane.", "A carrier's mass is the harmonic mean over directions.", "The distance to the next band is the least at one k-point, among the states within 0.1 eV of the edge.", "Spin–orbit coupling on its heavy atoms can change the masses markedly.", "The remaining notes are on the crystal's structure and ground state.", "The gap of a halide in r²SCAN+rVV10 is typically 25 to 35% too narrow, by our tests.", "With spin–orbit coupling a gap in r²SCAN+rVV10 is usually too narrow, so it needn't be nearer the real one than the gap without."], "structure": {"cell": {"a": 4.386, "b": 21.93, "c": 7.218}, "sites": [["Li", "4a", 0, 0.1688, 0], ["Hg", "4a", 0, 0.3756, 0.0552], ["I", "4a", 0, 0.0602, 0.731], ["I", "4a", 0, 0.2685, 0.2682], ["I", "4a", 0, 0.3967, 0.684]], "relaxed_in": "r²SCAN+rVV10", "starting_structure": "a calculated one from the Alexandria database"}, "values": {"electron_mass_mₑ": 0.49, "electron_masses_by_direction_mₑ": {"along a": 0.4, "along c": 0.4, "along b": 0.93}, "electron_mass_within_layers_mₑ": 0.4, "electron_density_of_states_mass_mₑ": 0.47, "effective_density_of_conduction_states_at_300_K_per_cm3": 8.2e+18, "conduction_bottom_at": "Γ", "distance_to_the_next_conduction_band_eV": 0.23, "hole_mass_mₑ": 2.0, "hole_masses_by_direction_mₑ": {"along b": 1.7, "along a": 2.0, "along c": 2.6}, "hole_mass_within_layers_mₑ": 2.3, "hole_density_of_states_mass_mₑ": 3.2, "effective_density_of_valence_states_at_300_K_per_cm3": 1.5e+20, "valence_top_at": "Γ", "distance_to_the_next_valence_band_eV": 0.0}, "ground_state": {"method": "r²SCAN+rVV10", "program": "dft", "energy_above_hull_meV_per_atom": 4, "magnetic_order": "none"}, "run_times": {"this_property": ["r²SCAN+rVV10 single point with band energies, 6 runs (10 atoms, 36 k-points): from 5 s (bands at 40 k-points) to 38 s (bands at 320 k-points) on 16 vCPUs, summing to 2.1 min.", "BoltzTraP2, band interpolation and Boltzmann transport (10 atoms, 10 bands, 558 irreducible k-points): 13 s on 4 vCPUs (AMD EPYC).", "Together these used 35 vCPU-minutes."]}}